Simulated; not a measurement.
{"formula": "HfO2", "space_group": "P4_2/nmc", "property": "a dopant's or impurity's charge states, levels and formation energy", "of": {"defect": "S on O's site"}, "series": ["Guests on O's site in HfO2 (P4_2/nmc)", "S on O's site in different crystals"], "results": {"r²SCAN": {"method": {"name": "r²SCAN supercell at one k-point, searched from several starting structures in PBEsol, corrected for its size, and set against HSE06's band edges", "program": "VASP 6.6.1 for the supercells and the alignment of the band edges, and our DFT code for the host's permittivities, gap in HSE06 and competing phases, with our own scripts for the search, the relaxations and the size correction", "known_error": "As it's run here, against 16 measured levels of s and p elements on a site (12 in Si or Ge), this method was 0.09 eV off on average, or 7% of the gap (34% at worst), where guessing mid-gap is 31% off. That passed our mark. It gave no value for 2 more. The tests of the method as it's run here weren't blind: the calculation, and our rules for which values count, were refined after results on those cases had been seen, though nothing was fitted to them. Formation energies were checked only for 8 interstitial 3d metals in Si, and were 0.43 eV (16%) from measured ones on average, and mostly too low.", "formation_energies": "They are VASP's, and aren't shifted to our DFT code's, since no repeat in that code gave one. Only one of the host's elements is set by our DFT code's formation energy of the host. VASP's PAW files here are lighter, and on 247 binary compounds such files' formation energies differed from our DFT code's by 2% on average, but by up to 0.6 eV an ion in oxides."}, "values": {"stable_charges": null, "transition_levels": null, "formation_energy_with_fermi_level_at_valence_band_top_eV": null, "formation_energy_with_fermi_level_in_mid_gap_eV": null}}, "HSE06": {"method": {"name": "HSE06 supercell at one k-point, with the atoms relaxed from where r²SCAN left them after a search in PBEsol, and corrected for its size", "program": "Our DFT code, after the semilocal runs in VASP 6.6.1, with our own scripts for the search, the relaxations and the size correction", "known_error": "As it's run here, against 18 measured levels of s and p elements on a site (13 in Si or Ge), this method was 0.08 eV off on average, or 9% of the gap (36% at worst), and mostly too high, where guessing mid-gap is 32% off. That passed our mark. The tests of the method as it's run here weren't blind: the calculation, and our rules for which values count, were refined after results on those cases had been seen, though nothing was fitted to them."}, "values": {"stable_charges": null, "transition_levels": null}}, "DD-RSH-CAM": {"method": {"name": "DD-RSH-CAM supercell at one k-point, with the atoms relaxed from where r²SCAN left them after a search in PBEsol, and corrected for its size", "program": "Our DFT code, after the semilocal runs in VASP 6.6.1, with our own scripts for the search, the relaxations and the size correction", "known_error": "As it's run here, against 16 measured levels of s and p elements on a site (13 in Si or Ge), this method was 0.10 eV off on average, or 10% of the gap (42% at worst), and mostly too high, where guessing mid-gap is 31% off. That passed our mark. It gave no value for 2 more. The tests of the method as it's run here weren't blind: the calculation, and our rules for which values count, were refined after results on those cases had been seen, though nothing was fitted to them."}, "values": {"stable_charges": null, "transition_levels": null}}}, "explaining_quantities": {"about": "These are for the first supercell, and the charges that came out stable, except those whose energy is only an estimate. Each functional relaxes from the last one's structure, and stops once it's predicted to gain under 8 meV more (16 in r²SCAN, after its first step), so distances may be a few hundredths of an Å off its own minimum, or still the last one's. One k-point can split bonds that should be equal, by as much as 6% for a soft centre in a narrow gap, and so a splitting of that size doesn't show a real distortion. A guest's move off its site may be false too. Orbitals are Kohn–Sham ones at the supercell's one k-point, which misses the band edges, and count from that functional's own valence-band top with no correction for the cell's charge, so they aren't transition levels. The nearest atoms needn't all be bonded.", "host_band_edges_on_r²SCAN's_structure_with_the_mean_potentials_aligned": {"r²SCAN": {"valence_band_top_eV": 0.0, "conduction_band_bottom_eV": 5.25}, "HSE06": {"valence_band_top_eV": -0.68, "conduction_band_bottom_eV": 5.68}}, "r²SCAN": {"moments_and_shares": "within VASP's atomic spheres", "nearest_atoms_of_the_replaced_atom_Å": {"Hf": [2.05, 2.05, 2.39, 2.39]}, "by_charge": {"+4": {"is_settled": false, "nearest_atoms_Å": {"O": [1.6, 1.62, 2.39], "Hf": [2.39]}, "guest_off_its_site_Å": 1.19, "largest_move_of_a_host_atom_Å": 1.15, "the_cell's_moment_μB": 0, "highest_filled_orbital": {"eV": 0.57, "percent_on_the_guest": 33}, "lowest_empty_orbital": {"eV": 4.12, "percent_on_the_guest": 16}}, "+2": {"is_settled": false, "nearest_atoms_Å": {"O": [1.68, 2.47], "Hf": [2.4, 2.41]}, "guest_off_its_site_Å": 0.13, "largest_move_of_a_host_atom_Å": 1.05, "the_cell's_moment_μB": 0, "highest_filled_orbital": {"eV": 0.59, "percent_on_the_guest": 34}, "lowest_empty_orbital": {"eV": 4.45, "percent_on_the_guest": 21}}, "0": {"is_settled": false, "nearest_atoms_Å": {"Hf": [2.4, 2.41, 2.64], "O": [2.7, 2.7, 2.72, 2.78, 2.82, 2.83]}, "guest_off_its_site_Å": 0.28, "largest_move_of_a_host_atom_Å": 0.51, "the_cell's_moment_μB": 0, "highest_filled_orbital": {"eV": 0.61, "percent_on_the_guest": 37}, "lowest_empty_orbital": {"eV": 5.13, "percent_on_the_guest": 0}}, "-2": {"is_settled": false, "nearest_atoms_Å": {"Hf": [2.39, 2.41, 2.43, 2.58], "O": [2.68, 2.69, 2.75, 2.76, 2.95]}, "guest_off_its_site_Å": 0.43, "largest_move_of_a_host_atom_Å": 0.66, "the_cell's_moment_μB": 0, "highest_filled_orbital": {"eV": 3.64, "percent_on_the_guest": 2}, "lowest_empty_orbital": {"eV": 4.97, "percent_on_the_guest": 0}}, "-4": {"is_settled": false, "nearest_atoms_Å": {"Hf": [2.41, 2.4, 2.44, 2.55], "O": [2.67, 2.8, 2.84, 2.91, 2.92, 2.94, 2.98]}, "guest_off_its_site_Å": 0.32, "largest_move_of_a_host_atom_Å": 0.71, "the_cell's_moment_μB": 0, "highest_filled_orbital": {"eV": 4.18, "percent_on_the_guest": 1}, "lowest_empty_orbital": {"eV": 5.14, "percent_on_the_guest": 0}}}}, "HSE06": {"moments_and_shares": "Hirshfeld's and Voronoi's, in our DFT code", "nearest_atoms_of_the_replaced_atom_Å": {"Hf": [2.06, 2.06, 2.38, 2.38]}, "by_charge": {"+4": {"is_settled": false, "nearest_atoms_Å": {"O": [1.58, 1.6], "Hf": [2.39, 2.4]}, "guest_off_its_site_Å": 1.2, "largest_move_of_a_host_atom_Å": 1.19, "the_cell's_moment_μB": 0, "highest_filled_orbital": {"eV": 0.74, "percent_on_the_guest": 40}, "lowest_empty_orbital": {"eV": 5.32, "percent_on_the_guest": 29}}, "+2": {"is_settled": false, "nearest_atoms_Å": {"O": [1.66, 2.47], "Hf": [2.4, 2.41]}, "guest_off_its_site_Å": 0.13, "largest_move_of_a_host_atom_Å": 1.07, "the_cell's_moment_μB": 0, "highest_filled_orbital": {"eV": 0.84, "percent_on_the_guest": 42}, "lowest_empty_orbital": {"eV": 5.74, "percent_on_the_guest": 26}}, "0": {"is_settled": false, "nearest_atoms_Å": {"Hf": [2.4, 2.4, 2.47, 2.63], "O": [2.69, 2.71, 2.71, 2.78, 2.81, 2.82]}, "guest_off_its_site_Å": 0.27, "largest_move_of_a_host_atom_Å": 0.5, "the_cell's_moment_μB": 0, "highest_filled_orbital": {"eV": 0.81, "percent_on_the_guest": 45}, "lowest_empty_orbital": {"eV": 6.25, "percent_on_the_guest": 9}}, "-2": {"is_settled": false, "nearest_atoms_Å": {"Hf": [2.4, 2.42, 2.42, 2.58], "O": [2.65, 2.67, 2.75, 2.76, 2.96]}, "guest_off_its_site_Å": 0.44, "largest_move_of_a_host_atom_Å": 0.68, "the_cell's_moment_μB": 0, "highest_filled_orbital": {"eV": 4.13, "percent_on_the_guest": 7}, "lowest_empty_orbital": {"eV": 6.08, "percent_on_the_guest": 2}}, "-4": {"is_settled": false, "nearest_atoms_Å": {"Hf": [2.38, 2.41, 2.44, 2.54], "O": [2.67, 2.79, 2.84, 2.9, 2.93, 2.93, 2.97]}, "guest_off_its_site_Å": 0.32, "largest_move_of_a_host_atom_Å": 0.71, "the_cell's_moment_μB": 0, "highest_filled_orbital": {"eV": 4.65, "percent_on_the_guest": 8}, "lowest_empty_orbital": {"eV": 6.24, "percent_on_the_guest": 5}}}}, "DD-RSH-CAM": {"moments_and_shares": "Hirshfeld's and Voronoi's, in our DFT code", "nearest_atoms_of_the_replaced_atom_Å": {"Hf": [2.06, 2.06, 2.38, 2.38]}, "by_charge": {"+4": {"is_settled": false, "nearest_atoms_Å": {"O": [1.57, 1.58], "Hf": [2.38, 2.41]}, "guest_off_its_site_Å": 1.2, "largest_move_of_a_host_atom_Å": 1.19, "the_cell's_moment_μB": 0, "highest_filled_orbital": {"eV": 0.94, "percent_on_the_guest": 42}, "lowest_empty_orbital": {"eV": 6.34, "percent_on_the_guest": 28}}, "+2": {"is_settled": false, "nearest_atoms_Å": {"O": [1.64, 2.49], "Hf": [2.4, 2.42]}, "guest_off_its_site_Å": 0.12, "largest_move_of_a_host_atom_Å": 1.08, "the_cell's_moment_μB": 0, "highest_filled_orbital": {"eV": 0.97, "percent_on_the_guest": 45}, "lowest_empty_orbital": {"eV": 6.75, "percent_on_the_guest": 25}}, "0": {"is_settled": false, "nearest_atoms_Å": {"Hf": [2.41, 2.41, 2.48, 2.64], "O": [2.7, 2.71, 2.72, 2.78, 2.81, 2.83]}, "guest_off_its_site_Å": 0.27, "largest_move_of_a_host_atom_Å": 0.5, "the_cell's_moment_μB": 0, "highest_filled_orbital": {"eV": 0.94, "percent_on_the_guest": 49}, "lowest_empty_orbital": {"eV": 7.24, "percent_on_the_guest": 9}}, "-2": {"is_settled": false, "nearest_atoms_Å": {"Hf": [2.4, 2.42, 2.43, 2.59], "O": [2.66, 2.69, 2.75, 2.76, 2.96]}, "guest_off_its_site_Å": 0.44, "largest_move_of_a_host_atom_Å": 0.68, "the_cell's_moment_μB": 0, "highest_filled_orbital": {"eV": 4.51, "percent_on_the_guest": 7}, "lowest_empty_orbital": {"eV": 7.08, "percent_on_the_guest": 3}}, "-4": {"is_settled": false, "nearest_atoms_Å": {"Hf": [2.39, 2.42, 2.45, 2.55], "O": [2.68, 2.79, 2.84, 2.9, 2.94, 2.94, 2.98]}, "guest_off_its_site_Å": 0.31, "largest_move_of_a_host_atom_Å": 0.7, "the_cell's_moment_μB": 0, "highest_filled_orbital": {"eV": 5.03, "percent_on_the_guest": 8}, "lowest_empty_orbital": {"eV": 7.24, "percent_on_the_guest": 5}}}}}, "structure": {"host": {"relaxed_in": "r²SCAN", "relaxed_by": "our DFT code", "origin_choice": 2, "cell": {"a": 3.576, "c": 5.202}, "sites": [["Hf", "2a", 0.75, 0.25, 0.75], ["O", "4d", 0.25, 0.25, 0.0538]], "starting_structure": "a calculated one from the Materials Project"}, "defect_in_r²SCAN": {"supercell_vectors_Å": [[3.576, 7.153, -5.202], [3.576, 7.153, 5.202], [7.153, -3.576, -5.202]], "the_16_nearest_atoms_from_the_guest_by_charge_Å": {"+4, not settled": [["O", 1.11, -0.96, -0.62], ["O", -0.73, 0.47, -1.37], ["O", 0.85, -1.04, 1.97], ["Hf", -1.21, -1.26, 1.63], ["Hf", 1.33, 1.06, -1.69], ["O", 0.77, 2.62, -0.4], ["O", -2.65, -0.85, -0.06], ["O", -0.84, -2.73, 0.16], ["O", 2.78, 0.87, -0.04], ["O", -0.96, 0.64, 2.69], ["Hf", 2.79, -1.02, 1.21], ["Hf", -0.8, 2.82, 1.32], ["Hf", -2.86, 0.83, -1.35], ["O", 0.96, -0.56, -3.18], ["O", 0.97, 2.39, 2.17], ["Hf", 0.9, -2.96, -1.44]], "+2, not settled": [["O", -0.01, 0.0, -1.68], ["Hf", 0.12, 2.13, 1.1], ["Hf", -0.17, -2.14, 1.1], ["O", -0.02, -0.01, 2.47], ["Hf", 2.07, -0.02, -1.71], ["O", 1.88, 1.82, -0.63], ["O", -1.89, -1.82, -0.62], ["Hf", -2.1, 0.02, -1.71], ["O", 1.99, -1.85, -0.75], ["O", -2.0, 1.85, -0.74], ["O", 1.67, -1.94, 1.88], ["O", -1.71, 1.93, 1.89], ["O", 1.9, 1.88, 2.02], ["O", -1.94, -1.89, 2.03], ["O", 3.62, -0.02, -0.2], ["O", -3.65, 0.02, -0.2]], "0, not settled": [["Hf", -0.49, -2.01, 1.22], ["Hf", -0.36, 2.06, 1.19], ["Hf", 1.62, 0.04, -1.85], ["Hf", -2.09, 0.07, -1.61], ["O", -0.32, 0.05, -2.68], ["O", -0.34, -0.16, 2.68], ["O", 1.89, 1.82, -0.73], ["O", 1.95, -1.79, -0.86], ["O", -2.12, -1.8, -0.5], ["O", -2.05, 1.89, -0.52], ["O", 1.46, -2.04, 1.86], ["O", 1.5, 1.91, 2.0], ["O", -2.1, 1.78, 2.13], ["O", 3.5, 0.02, -0.02], ["O", -0.18, -3.54, -0.06], ["O", -0.04, 3.65, 0.09]], "-2, not settled": [["Hf", 0.76, 1.86, 1.29], ["Hf", 0.57, -1.94, 1.3], ["Hf", -1.49, -0.07, -1.92], ["Hf", 2.22, -0.16, -1.31], ["O", -1.85, -1.78, -0.75], ["O", 0.53, -0.06, -2.63], ["O", 0.49, 0.05, 2.7], ["O", -1.92, 1.76, -0.92], ["O", 2.13, -2.02, -0.28], ["O", 2.37, 1.79, -0.44], ["O", -1.28, 2.07, 1.8], ["O", -1.35, -1.94, 2.05], ["O", 0.31, 3.37, -0.06], ["O", -3.43, -0.02, 0.1], ["O", 0.08, -3.62, 0.28], ["Hf", -3.07, 1.8, 0.95]], "-4, not settled": [["Hf", 1.46, 0.14, -1.91], ["Hf", -0.37, -2.03, 1.23], ["Hf", -0.64, 2.15, 0.94], ["Hf", -1.93, 0.14, -1.67], ["O", -0.34, -0.32, 2.63], ["O", 2.0, -1.79, -0.81], ["O", -2.14, -1.73, -0.68], ["O", -0.33, -0.26, -2.88], ["O", 1.34, 1.83, 1.84], ["O", 2.17, 1.8, -0.84], ["O", -2.2, 1.91, -0.63], ["O", 1.57, -2.01, 1.89], ["O", -2.22, 1.53, 2.09], ["O", -0.18, -3.55, -0.07], ["O", -2.2, -2.03, 1.94], ["O", -0.01, 3.65, -0.23]]}}}, "notes": {"on all the methods": ["Charges from +4 to −4 were calculated, in a supercell of 60 atoms whose images lie 9.5 Å apart. There, at one mean-value k-point, away from Γ, VASP relaxed 56 defect structures with PBEsol, and then, with r²SCAN, the best at each charge that the defect held. A relaxation stops, often at its first step in the second functional, once it is predicted to gain under 4 meV more in the first or 8 meV in the second (16 after its first step), and that gain is counted. One that runs out of steps may have up to 50 meV left. The size correction (after Kumagai and Oba) uses a static permittivity of 17 to 175 by axis.", "An electron that might trap itself beside it wasn't sought.", "Only the nearest neighbours are listed, so longer bonds may be left out.", "Every value leaves out spin–orbit coupling, which in r²SCAN hardly changes the host's gap.", "The host was relaxed with its symmetry kept. On a coarser k-mesh that both codes took, VASP's gap with the supercell's PAW files differs from our DFT code's in HSE06 by −0.059 eV (−0.9%), and in DD-RSH-CAM by −0.156 eV (−2.1%). The conduction-band bottom is set by our DFT code's gap, so depths below it from VASP's cells would change by as much against VASP's own.", "DD-RSH-CAM's share of exact exchange comes from the electronic permittivity in r²SCAN, and wasn't made self-consistent. Fitted to the screening in the random-phase approximation on r²SCAN's bands, its inverse range is 1.53 Å⁻¹.", "The search can miss a lower structure. In the quickest 59 settled defects of a random sample, twelve further random starting structures at each charge that they held lowered the least energy at some Fermi level by over 0.1 eV in 8, in r²SCAN's first supercell, and by up to 1.3 eV (26% of that gap). This record's search had no such random structures.", "To scale any error here, 0.1 eV is 1.6% of this crystal's gap in HSE06. The tests and other runs of ours that the methods' notes cite mostly used earlier builds of the programs."], "on r²SCAN": ["The band edges are HSE06's, by our DFT code, 6.4 eV apart, with the top placed by VASP. Aligned by the mean electrostatic potential, HSE06's valence-band top lies 0.68 eV below r²SCAN's, and its conduction-band bottom 0.43 eV above r²SCAN's, whose gap is 5.25 eV with the supercell's settings. Unless it is said below, a deep level stays put while those edges move, so its depth changes by that edge's shift.", "The defect's levels aren't settled, since at a charge of −3 and −4 a rearrangement reached the far half of the cell. Started from the same rearrangement, the perfect supercell gains nothing that matters in PBEsol, so the rearrangement is the defect's own, and reaches too far for this cell.", "The study goes on without counting those runs of the defect, so none of the numbers below is settled. As the Fermi level rises through the gap, the defect's charge goes from +4 to +2, then 0, then −2, then −4. (+4/+2) lies 2.10 eV above the valence-band top and 4.27 eV below the conduction-band bottom. It takes more than one electron at once (negative U), and there the charge +1 lies 0.71 eV higher with its hole self-trapped (and its self-interaction taken out). (0/−2) lies 5.23 eV above the valence-band top and 1.13 eV below the conduction-band bottom. It takes more than one electron at once (negative U), and there the charge −3 lies 0.31 eV higher.", "At a charge of 0, it has 4 Hf at 2.40 to 2.64 Å and 6 O at 2.70 to 2.83 Å, where O had 4 Hf at 2.06 to 2.39 Å and 6 O at 2.59 Å, and lies 0.3 Å off the site. At a charge of +2, it has 1 O at 1.68 Å, where O had 4 Hf at 2.06 to 2.39 Å (of which 4 Hf are now 2.40 to 2.70 Å away), and one O atom has moved 1.0 Å towards the defect's site. At a charge of −2, it has 4 Hf at 2.39 to 2.58 Å and 4 O at 2.68 to 2.76 Å, where O had 4 Hf at 2.06 to 2.39 Å and 4 O at 2.60 Å, and lies 0.4 Å off the site. At a charge of +4, it has 2 O at 1.60 to 1.62 Å and 1 Hf at 2.40 Å, where O had 4 Hf at 2.06 to 2.39 Å (of which 3 Hf are now 2.39 to 3.27 Å away), and lies 1.2 Å off the site, and one O atom has moved 1.1 Å towards the defect's site. At a charge of −4, it has 4 Hf at 2.40 to 2.55 Å and 5 O at 2.67 to 2.92 Å, where O had 4 Hf at 2.06 to 2.39 Å and 4 O at 2.60 Å, and lies 0.3 Å off the site, and 3 O atoms have moved 0.5 to 0.7 Å away from the defect's site.", "Where the energy is below zero, the defect would form until it had moved the Fermi level.", "At a charge of −2 the defect can capture a hole from the valence-band top, which frees 4.95 eV. Its luminescence isn't settled, since its levels aren't, so these numbers are only for information. The atoms then move, by 4.4 amu^½ Å in mass-weighted distance, and give 0.90 eV to phonons, so the emission peaks at 4.05 eV. Of that relaxation, 0.36 eV is the correction for the cell's size, mostly for the ions' polarisation beyond it. The motion and its forces are only those within the cell. By the forces that set off that motion, the phonons' mean energy is 51 meV, and so the Huang–Rhys factor is 18. That makes the band 0.50 eV wide at half its height in the cold, and 0.58 eV at 300 K. The two states' parabolas cross 4.6 eV up, which is the classical barrier to capture without light. Any error in HSE06's gap passes into these energies. This capture is at the level (−1/−2), 4.95 eV above the valence-band top and 1.42 eV below the conduction-band bottom. That isn't among the levels above, since the state at a charge of −1 misses being stable by 0.28 eV where it comes nearest. In that state, with one unpaired electron and 61% of the atoms' spin on five Hf, it has 4 Hf at 2.40 to 2.62 Å and 5 O at 2.68 to 2.90 Å, where O had 4 Hf at 2.06 to 2.39 Å and 5 O at 2.59 Å, and lies 0.4 Å off the site.", "At a charge of −2, −3 and −4 at least one starting structure didn't settle, or moved atoms too far out for this cell, and is left out. The search stops at a charge of +4, though the defect may have more electrons to lose. So a level may be missing, and the formation energy too high where the Fermi level is low. Runs beyond it were made, but some didn't settle or moved atoms too far out for this cell. The search stops at a charge of −4, though the defect may have room for more electrons. So a level may be missing, and the formation energy too high where the Fermi level is high.", "These further numbers aren't settled. States at a charge of −3 and −4 aren't counted, since a rearrangement reached the far half of the cell. If they are counted, then by r²SCAN's own states, at +4, +3, +2, +1, 0, −1, −2, −3 and −4, without the trapped one, (−2/−4) lies 0.95 eV below the conduction-band bottom, and the uncounted state at a charge of −3 misses being stable by 0.08 eV.", "The chemical potentials rest on energies at 0 K in r²SCAN, by our DFT code, of the elements, the host and any competing phases, each relaxed within its symmetry and searched for lower magnetic states in small cells. Those phases were picked from lists of known and predicted crystals by earlier calculations and learned potentials' estimates, so one may have been missed. Unmeasured cells that seem to be only the host with a little of the guest weren't counted.", "The formation energy depends only on the difference between the two chemical potentials, and other pairs may give the same."], "on HSE06": ["The defect's levels aren't settled, since at a charge of −3 and −4 a rearrangement reached the far half of the cell. Started from the same rearrangement, the perfect supercell gains nothing that matters in PBEsol, so the rearrangement is the defect's own, and reaches too far for this cell. The study goes on without counting those runs of the defect, so none of the numbers below is settled.", "Our DFT code then relaxed the perfect cell and twelve of the defect's structures in HSE06, on the same lattice. The perfect cell's atoms moved by up to 0.02 Å, which gained 0.04 eV, and the defect's structures were given the same moves beforehand. The valence-band top and the gap of 6.33 eV are HSE06's by our DFT code for the crystal's own cell, whose atoms were relaxed likewise, but on a k-mesh and with its symmetry kept. That narrowed the gap by 0.03 eV.", "At each structure's end our DFT code searched for a lower electronic state, with the net spin free. The atoms were held in that search, so it can miss a state that is lower only once they have moved. For the states that count it found none more than 0.03 eV lower.", "It takes more than one electron at once (negative U), and there the charge +1 lies 0.92 eV higher. (0/−2) lies 5.32 eV above the valence-band top and 1.01 eV below the conduction-band bottom. It takes more than one electron at once (negative U), and there the charge −3 lies 0.37 eV higher.", "At a charge of 0, it has 4 Hf at 2.40 to 2.63 Å and 6 O at 2.69 to 2.82 Å, where O had 4 Hf at 2.07 to 2.37 Å and 6 O at 2.59 Å, and lies 0.3 Å off the site. At a charge of +2, it has 1 O at 1.66 Å, where O had 4 Hf at 2.07 to 2.37 Å (of which 4 Hf are now 2.40 to 2.71 Å away), and one O atom has moved 1.1 Å towards the defect's site. At a charge of −2, it has 4 Hf at 2.40 to 2.58 Å and 4 O at 2.65 to 2.76 Å, where O had 4 Hf at 2.07 to 2.37 Å and 4 O at 2.59 Å, and lies 0.4 Å off the site. At a charge of +4, it has 2 O at 1.59 Å and 1 Hf at 2.39 Å, where O had 4 Hf at 2.07 to 2.37 Å (of which 3 Hf are now 2.40 to 3.28 Å away), and lies 1.2 Å off the site, and one O atom has moved 1.2 Å towards the defect's site. At a charge of −4, it has 4 Hf at 2.38 to 2.54 Å and 3 O at 2.67 to 2.84 Å, where O had 4 Hf at 2.07 to 2.37 Å and 3 O at 2.59 Å, and lies 0.3 Å off the site, and 2 O atoms have moved 0.6 to 0.7 Å away from the defect's site.", "The defect's own relaxation in HSE06 gained 0.04 eV at +4, 0.04 eV at +3, 0.03 eV at +2, 0.03 eV at +1, 0.02 eV at 0, 0.04 eV at −1, 0.04 eV at −2, 0.07 eV at −3 and 0.06 eV at −4.", "At a charge of −2 the defect can capture a hole from the valence-band top, which frees 5.01 eV. Its luminescence isn't settled, since its levels aren't, so these numbers are only for information. The atoms then move, by 4.4 amu^½ Å in mass-weighted distance, and give 0.96 eV to phonons, so the emission peaks at 4.05 eV. Of that relaxation, 0.37 eV is the correction for the cell's size, mostly for the ions' polarisation beyond it. The motion and its forces are only those within the cell. By the forces that set off that motion, the phonons' mean energy is 51 meV, and so the Huang–Rhys factor is 19. That makes the band 0.52 eV wide at half its height in the cold, and 0.60 eV at 300 K. The two states' parabolas cross 4.3 eV up, which is the classical barrier to capture without light. Any error in HSE06's gap passes into these energies. This capture is at the level (−1/−2), 5.01 eV above the valence-band top and 1.32 eV below the conduction-band bottom. That isn't among the levels above, since the state at a charge of −1 misses being stable by 0.31 eV where it comes nearest. In that state, with one unpaired electron and 60% of the atoms' spin on five Hf and one S, it has 4 Hf at 2.40 to 2.62 Å and 5 O at 2.67 to 2.89 Å, where O had 4 Hf at 2.07 to 2.37 Å and 5 O at 2.59 Å, and lies 0.4 Å off the site.", "At a charge of −2, −3 and −4 at least one starting structure didn't settle, or moved atoms too far out for this cell, and is left out. The search stops at a charge of +4, though the defect may have more electrons to lose. So a level may be missing where the Fermi level is low. Runs beyond it were made, but some didn't settle or moved atoms too far out for this cell. The search stops at a charge of −4, though the defect may have room for more electrons. So a level may be missing where the Fermi level is high.", "These further numbers aren't settled. States at a charge of −3 and −4 aren't counted, since a rearrangement reached the far half of the cell before the hybrid's own relaxation. If they are counted, then by HSE06's own states, at +4, +3, +2, +1, 0, −1, −2, −3 and −4, (−2/−4) lies 0.79 eV below the conduction-band bottom, and the uncounted state at a charge of −3 misses being stable by 0.09 eV."], "on DD-RSH-CAM": ["The defect's levels aren't settled, since at a charge of −3 and −4 a rearrangement reached the far half of the cell. Started from the same rearrangement, the perfect supercell gains nothing that matters in PBEsol, so the rearrangement is the defect's own, and reaches too far for this cell. The study goes on without counting those runs of the defect, so none of the numbers below is settled.", "Our DFT code then relaxed the perfect cell and twelve of the defect's structures in DD-RSH-CAM, on the same lattice. The perfect cell's atoms moved by up to 0.02 Å, which gained 0.02 eV, and the defect's structures were given the same moves beforehand. The valence-band top and the gap of 7.35 eV are DD-RSH-CAM's by our DFT code for the crystal's own cell, whose atoms were relaxed likewise, but on a k-mesh and with its symmetry kept. That narrowed the gap by 0.01 eV. DD-RSH-CAM's share of exact exchange falls from 100% at short range to 21% at long range, which is the inverse of the crystal's electronic permittivity, and is half way between at 0.3 Å. Where a band edge is made of d levels whose shell isn't full, DD-RSH-CAM's gap can be far too wide: by 1 to 3 eV in the monoxides from MnO to NiO (Liu et al., 2020, J. Phys.: Condens. Matter 32, 015502). In our tests it is 0.7 eV too wide in TiO₂, whose shell is empty, and in LiCoO₂, whose cobalt has no moment, it is 6.5 eV where HSE06 gives 4.2.", "At each structure's end our DFT code searched for a lower electronic state, with the net spin free. The atoms were held in that search, so it can miss a state that is lower only once they have moved. For the states that count it found none more than 0.03 eV lower.", "It takes more than one electron at once (negative U), and there the charge +1 lies 0.94 eV higher. (0/−2) lies 6.02 eV above the valence-band top and 1.33 eV below the conduction-band bottom. It takes more than one electron at once (negative U), and there the charge −3 lies 0.35 eV higher.", "That puts (+4/+2) 4.27 eV, (+2/0) 4.02 eV, (0/−2) 1.13 eV and (−2/−4) 0.61 eV below HSE06's conduction-band bottom.", "At a charge of 0, it has 4 Hf at 2.41 to 2.64 Å and 6 O at 2.70 to 2.83 Å, where O had 4 Hf at 2.07 to 2.38 Å and 6 O at 2.59 Å, and lies 0.3 Å off the site. At a charge of +2, it has 1 O at 1.64 Å, where O had 4 Hf at 2.07 to 2.38 Å (of which 4 Hf are now 2.40 to 2.71 Å away), and one O atom has moved 1.1 Å towards the defect's site. At a charge of −2, it has 4 Hf at 2.40 to 2.59 Å and 4 O at 2.66 to 2.76 Å, where O had 4 Hf at 2.07 to 2.38 Å and 4 O at 2.59 Å, and lies 0.4 Å off the site. At a charge of +4, it has 2 O at 1.58 Å and 1 Hf at 2.38 Å, where O had 4 Hf at 2.07 to 2.38 Å (of which 3 Hf are now 2.41 to 3.27 Å away), and lies 1.2 Å off the site, and one O atom has moved 1.2 Å towards the defect's site. At a charge of −4, it has 4 Hf at 2.39 to 2.55 Å and 4 O at 2.68 to 2.90 Å, where O had 4 Hf at 2.07 to 2.38 Å and 4 O at 2.59 Å, and lies 0.3 Å off the site, and 2 O atoms have moved 0.5 to 0.7 Å away from the defect's site.", "The defect's own relaxation in DD-RSH-CAM gained 0.05 eV at +4, 0.07 eV at +3, 0.04 eV at +2, 0.05 eV at +1, 0.02 eV at 0, 0.04 eV at −1, 0.03 eV at −2, 0.08 eV at −3 and 0.06 eV at −4.", "At a charge of −2 the defect can capture a hole from the valence-band top, which frees 5.70 eV. Its luminescence isn't settled, since its levels aren't, so these numbers are only for information. The atoms then move, by 4.3 amu^½ Å in mass-weighted distance, and give 0.99 eV to phonons, so the emission peaks at 4.71 eV. Of that relaxation, 0.37 eV is the correction for the cell's size, mostly for the ions' polarisation beyond it. The motion and its forces are only those within the cell. By the forces that set off that motion, the phonons' mean energy is 53 meV, and so the Huang–Rhys factor is 19. That makes the band 0.54 eV wide at half its height in the cold, and 0.61 eV at 300 K. The two states' parabolas cross 5.6 eV up, which is the classical barrier to capture without light. Any error in DD-RSH-CAM's gap passes into these energies. This capture is at the level (−1/−2), 5.70 eV above the valence-band top and 1.64 eV below the conduction-band bottom. That isn't among the levels above, since the state at a charge of −1 misses being stable by 0.31 eV where it comes nearest. In that state, with one unpaired electron and 59% of the atoms' spin on five Hf and one S, it has 4 Hf at 2.40 to 2.63 Å and 5 O at 2.67 to 2.89 Å, where O had 4 Hf at 2.07 to 2.38 Å and 5 O at 2.59 Å, and lies 0.4 Å off the site.", "At a charge of −2, −3 and −4 at least one starting structure didn't settle, or moved atoms too far out for this cell, and is left out. The search stops at a charge of +4, though the defect may have more electrons to lose. So a level may be missing where the Fermi level is low. Runs beyond it were made, but some didn't settle or moved atoms too far out for this cell. The search stops at a charge of −4, though the defect may have room for more electrons. So a level may be missing where the Fermi level is high.", "These further numbers aren't settled. States at a charge of −3 and −4 aren't counted, since a rearrangement reached the far half of the cell before the hybrid's own relaxation. If they are counted, then by DD-RSH-CAM's own states, at +4, +3, +2, +1, 0, −1, −2, −3 and −4, (−2/−4) lies 1.14 eV below the conduction-band bottom, and the uncounted state at a charge of −3 misses being stable by 0.11 eV."]}, "run_times": ["HSE06 single point, with a search for lower states, in our DFT code, 2 runs (60 atoms): 285 to 783 s each on 8 vCPUs (AMD EPYC, Intel Xeon).", "HSE06 relaxation, with a search for lower states, in our DFT code, 13 runs (60 atoms): 189 to 2,032 s each on 8 vCPUs (AMD EPYC, Intel Xeon).", "HSE06 band edges of the host in our DFT code (6 atoms): 10 s on 16 vCPUs (AMD EPYC).", "HSE06 relaxation of the host's own cell in our DFT code (6 atoms): 26 s on 8 vCPUs (Intel Xeon).", "HSE06 band edges of the host in our DFT code (6 atoms): 33 s on 8 vCPUs (Intel Xeon).", "DD-RSH-CAM single point, with a search for lower states, in our DFT code, 2 runs (60 atoms): 470 to 542 s each on 8 vCPUs (AMD EPYC).", "DD-RSH-CAM relaxation, with a search for lower states, in our DFT code, 13 runs (60 atoms): 292 to 2,414 s each on 8 vCPUs (AMD EPYC, Intel Xeon).", "DD-RSH-CAM band edges of the host in our DFT code (6 atoms): 11 s on 16 vCPUs (AMD EPYC).", "DD-RSH-CAM relaxation of the host's own cell in our DFT code (6 atoms): 35 s on 8 vCPUs (AMD EPYC).", "DD-RSH-CAM band edges of the host in our DFT code (6 atoms): 24 s on 8 vCPUs (AMD EPYC)."]}